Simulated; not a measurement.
{"formula": "Ca3Fe6Sn2O16", "space_group": "Pm", "property": "magnetic ground state among collinear orders", "method": {"name": "r²SCAN+U (U = 2.5 eV on Fe)", "program": "dft", "known_error": "On oxides and halides with a U in our tests, it told rightly whether a magnet has a net moment or is an antiferromagnet in 158 of 184, missed measured ordered moments by 0.3 μB on average, and gave an order to 10 of 11 that really have none. Its competing phases and elements may have used any of our builds. Put on one zero, their energies agreed within 0.13 meV per atom in nine of ten, but about one magnetic run in fifty ended in another state."}, "notes": ["The moments are spins alone, and a site's is that within a sphere whose radius is about 0.4 of its atom's shortest bond.", "A label such as Fe1 counts that element's sites, in the structure's order.", "The values with spin–orbit coupling rest on a further run, with no atom moved and the spins started along c. All the others leave it out.", "In our tests on oxides, the gap in r²SCAN with a U missed measured ones by 0.5 eV on average, and was about as often too wide as too narrow."], "caution": "Some of these results are doubtful; see the notes after them.", "values": {"magnetic_order": "ferrimagnetic", "kind_of_order_is_decided_in_this_method": true, "net_moment_μB_per_formula_unit": 0.0, "site_moments_μB": {"Fe1": 3.94, "Fe2": 3.86, "Fe3": -3.96, "Fe4": 3.99, "Fe5": -3.95, "Fe6": -3.93, "O1": 0.2, "O2": -0.23, "O3": -0.05, "O4": 0.28, "O5": -0.12, "O6": -0.15, "O7": -0.18, "O8": -0.13, "O9": 0.31, "O10": 0.06, "O11": -0.05, "O12": 0.05, "O13": 0.07, "O14": -0.05, "O15": -0.07, "O16": 0.05}, "with_spin_orbit": {"sizes_of_spin_moments_μB": {"Fe": {"from": 3.86, "to": 3.99}, "O": {"from": 0.05, "to": 0.31}}}, "without_it_on_the_same_k_points": {"sizes_of_spin_moments_μB": {"Fe": {"from": 3.86, "to": 3.99}, "O": {"from": 0.05, "to": 0.31}}}, "list_of_orders": [{"order": "the ground state's order (spins opposed in all of the Fe2–Fe6 pairs at 3.00 Å, none of the Fe1–Fe4 pairs at 3.11 Å, all of the Fe2–Fe3 pairs at 3.51 Å, all of the Fe1–Fe3 pairs at 3.74 Å and all of the Fe3–Fe4 pairs at 5.38 Å)", "energy_meV_per_magnetic_atom": -58}, {"order": "spins opposed in all of the Fe2–Fe6 pairs at 3.00 Å, none of the Fe1–Fe4 pairs at 3.11 Å, all of the Fe2–Fe3 pairs at 3.51 Å, all of the Fe1–Fe3 pairs at 3.74 Å and none of the Fe3–Fe4 pairs at 5.38 Å", "energy_meV_per_magnetic_atom": -58}, {"order": "spins opposed in none of the Fe2–Fe6 pairs at 3.00 Å, none of the Fe1–Fe4 pairs at 3.11 Å, all of the Fe2–Fe3 pairs at 3.51 Å, all of the Fe1–Fe3 pairs at 3.74 Å and none of the Fe3–Fe4 pairs at 5.38 Å", "energy_meV_per_magnetic_atom": -57}, {"order": "parallel spins", "energy_meV_per_magnetic_atom": 0}]}, "structure": {"cell": {"a": 9.263, "b": 3.077, "c": 10.834, "beta": 90.41}, "sites": [["Ca", "1a", 0, 0, 0], ["Ca", "1a", 0.4966, 0, 0.8161], ["Ca", "1b", 0.5069, 0.5, 0.3109], ["Fe", "1a", 0.3171, 0, 0.0444], ["Fe", "1a", 0.8176, 0, 0.7702], ["Fe", "1b", 0.1576, 0.5, 0.7624], ["Fe", "1b", 0.1839, 0.5, 0.2657], ["Fe", "1b", 0.6661, 0.5, 0.0474], ["Fe", "1b", 0.6969, 0.5, 0.5532], ["Sn", "1a", 0.3267, 0, 0.5524], ["Sn", "1a", 0.8391, 0, 0.267], ["O", "1a", 0.0527, 0, 0.2945], ["O", "1a", 0.1387, 0, 0.6463], ["O", "1a", 0.2293, 0, 0.8769], ["O", "1a", 0.3358, 0, 0.2287], ["O", "1a", 0.5417, 0, 0.4912], ["O", "1a", 0.6356, 0, 0.1822], ["O", "1a", 0.728, 0, 0.9443], ["O", "1a", 0.8161, 0, 0.5941], ["O", "1b", 0.172, 0.5, 0.0807], ["O", "1b", 0.2853, 0.5, 0.4332], ["O", "1b", 0.3757, 0.5, 0.6804], ["O", "1b", 0.4609, 0.5, 0.9954], ["O", "1b", 0.6669, 0.5, 0.7401], ["O", "1b", 0.7678, 0.5, 0.3732], ["O", "1b", 0.8703, 0.5, 0.1334], ["O", "1b", 0.9567, 0.5, 0.8283]], "relaxed_in": "r²SCAN+U (U = 2.5 eV on Fe)", "starting_structure": "a calculated one from the Materials Project"}, "ground_state": {"method": "r²SCAN+U", "program": "dft", "energy_above_hull_meV_per_atom": 68}, "notes_on_the_results": {"notes": ["By their coarse meshes of k-points, the list's energies can be several meV off.", "Spins are opposed in all of the Fe2–Fe6 pairs at 3.02 Å and in none of the Fe1–Fe1 pairs at 3.08 Å.", "This is the lowest state found from 51 collinear starts. The list's distances and energies, per Fe, are from rougher runs with fewer k-points, on the structure relaxed from parallel spins. With the two compared states relaxed and with the full k-points, this state lies 63 meV per Fe below parallel spins. The list leaves out further states, from −56 up."]}}